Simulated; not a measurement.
{"formula": "Ca2CuO3", "space_group": "Immm", "property": "the elastic constants, and the bulk, shear and Young's moduli", "method": {"name": "small strains, starting from the crystal as relaxed in r²SCAN+U (U = 3 eV on Cu)", "program": "our DFT code", "run_in": "r²SCAN+U", "as_run": ["Our DFT code strained the relaxed crystal, in r²SCAN+U."], "by_quantity": ["bulk modulus: r²SCAN+U, Hill's mean"], "in_general": "The cell is strained slightly along each independent direction, its atoms are relaxed, and the elastic constants are read from the stresses, in the ground state's own method and magnetic order. The moduli are Hill's means for a dense polycrystal at 0 K. They say how a perfect crystal gives at first, and nothing of when it yields or breaks. Our DFT code, VASP or ABINIT gives the forces and stresses, and our own scripts fit the constants to them. Outside our DFT code they also relax the atoms, and they correct VASP's stress for its cutoff."}, "notes": ["Our DFT code strained the relaxed crystal, in r²SCAN+U."], "values": {"bulk_modulus_in_GPa": 125, "shear_modulus_in_GPa": 71, "Young's_modulus_in_GPa": 179}, "structure": {"cell": {"a": 3.242, "b": 3.776, "c": 12.183}, "sites": [["Ca", "4i", 0, 0, 0.3501], ["Cu", "2a", 0, 0, 0], ["O", "2d", 0.5, 0, 0.5], ["O", "4i", 0, 0, 0.1608]], "relaxed_in": "r²SCAN+U (U = 3 eV on Cu)", "starting_structure": "a measured one from the Crystallography Open Database"}, "notes_on_the_results": {"notes": ["Elastic constants in GPa (atoms relaxed under strains of about 1%, x along a and y in the plane of a and b, averaged over magnetic domains): C₁₁ = 193, C₁₂ = 38.0, C₁₃ = 47.7, C₂₂ = 286, C₂₃ = 122, C₃₃ = 275, C₄₄ = 114, C₅₅ = 46.4, C₆₆ = 42.3.", "A polycrystal, by Hill's mean: bulk modulus 125 GPa, shear modulus 70.9 GPa, Young's modulus 179 GPa, Poisson's ratio 0.26."]}, "run_times": {"this_calculation": ["Our DFT code, r²SCAN+U relaxation in a fixed cell for the elastic constants (12 atoms, 135 k-points, spin-polarised, 3 steps): 4 s on one H100 GPU.", "Our DFT code, r²SCAN+U relaxation in a fixed cell for the elastic constants, 8 runs (12 atoms, 135 k-points, spin-polarised): from 16 s to 60 s (both of those: 4 steps) on 4 vCPUs, summing to 5.2 min.", "Together these used 21 vCPU-minutes and 4 s of an H100."]}}